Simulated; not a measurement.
{"formula": "SnP2N4", "space_group": "Cmm2", "property": "refractive index and optical absorption", "method": {"name": "r²SCAN by independent particles, moved to HSE06's gap, without excitons, local fields, phonons or spin–orbit coupling", "program": "dft", "known_error": "In our tests on 54 crystals with direct gaps over 1.2 eV, it missed the refractive index measured below the gap by 3% on average, while Abbe numbers were about a quarter too high, and absorption near the edge was often only half the measured."}, "notes": ["The onsets share the error of HSE06's gap. In our tests on 150 semiconductors to which it gave 1 to 4 eV, HSE06 missed the measured gap by 0.3 eV on average, and was up to about 1 eV too narrow in ionic ones.", "Coordinates of k are in the reciprocal axes of the conventional cell.", "The remaining notes are on the crystal's structure and ground state.", "The gap in r²SCAN is typically 20 to 30% too narrow, by our tests."], "values": {"refractive_index_at_long_wavelengths": 2.21, "electronic_permittivity": 4.86, "refractive_index_at_589_nm": 2.29, "refractive_index_at_589_nm_by_polarisation": {"along a": 2.28, "along b": 2.32, "along c": 2.27}, "birefringence_at_long_wavelengths": 0.037, "birefringence_at_589_nm": 0.048, "abbe_number": 18, "onset_of_direct_absorption_at_1_per_μm_eV": 3.91, "onset_above_band_gap_eV": 0.08, "onset_of_direct_absorption_at_10_per_μm_eV": 4.07, "direct_absorption_at_589_nm_per_μm": 0, "efficiency_of_an_ideal_solar_cell_0.5_μm_thick_by_direct_absorption_percent": 0.1}, "structure": {"cell": {"a": 11.743, "b": 11.845, "c": 8.249}, "sites": [["Sn", "4d", 0.1478, 0, 0], ["Sn", "4e", 0, 0.1492, 0.2921], ["Sn", "4e", 0, 0.349, 0.7813], ["P", "4c", 0.25, 0.25, 0.3981], ["P", "4c", 0.25, 0.25, 0.8948], ["P", "8f", 0.124, 0.3778, 0.1465], ["P", "8f", 0.1284, 0.1237, 0.6404], ["N", "4d", 0.1421, 0, 0.7278], ["N", "4d", 0.3571, 0, 0.2188], ["N", "4e", 0, 0.1443, 0.5646], ["N", "4e", 0, 0.3536, 0.0592], ["N", "8f", 0.1364, 0.2158, 0.7915], ["N", "8f", 0.1377, 0.2791, 0.2833], ["N", "8f", 0.2168, 0.1399, 0.4991], ["N", "8f", 0.2179, 0.3633, 0.9974]], "relaxed_in": "r²SCAN", "starting_structure": "a calculated one from the Open Quantum Materials Database"}, "ground_state": {"method": "r²SCAN", "program": "dft", "energy_above_hull_meV_per_atom": 0, "magnetic_order": "none"}, "notes_on_the_results": {"notes": ["Every transition is moved up by 0.52 eV, which makes the least direct gap 3.89 eV, as in HSE06. The band gap in HSE06 is 3.83 eV, and without phonons nothing is absorbed between the two. The calculated cell is nearly 2 copies of a smaller one, whose bands it folds together, so the least direct gap here may be an indirect gap of that smaller cell.", "The transition across r²SCAN's least direct gap, at the zone-boundary point k = (0, 1, 0.5) in this cell's folded zone, is allowed: its Kane energy 2|p|²/m is 1.01 eV, as a mean over polarisations (0.00 along a, 1.8 along b and 1.2 along c). Several states lie at each end, and the Kane energy is summed over those at one end.", "Some polarisation reaches 1 per μm at 3.90 eV, and at 3.98 eV all of them do, a spread of 0.09 eV. By axis, it is first reached at 3.98 eV along a, 3.90 eV along b and 3.91 eV along c.", "Up to 11 eV, the mean ε₂, smoothed by 0.1 eV, has peaks of 5.1 at 4.4 eV, 5.1 at 5.1 eV and 6.0 at 8.1 eV."]}, "run_times": {"this_property": ["HSE06 single point with band energies, 2 runs (42 atoms, 3×3×3 k-mesh): 39 s (bands at 1 k-point) and 48 s (bands at 6 k-points) on 32 vCPUs (AMD EPYC).", "r²SCAN single point with independent-particle optics (42 atoms, 32 k-points, 256 bands, k·p interpolation between the k-points): 2.6 min on 4 vCPUs (AMD EPYC).", "r²SCAN single point with independent-particle optics (42 atoms, 32 k-points, 1 k-point for the optics, 65 empty bands): 25 s on 16 vCPUs (AMD EPYC).", "Together these used 64 vCPU-minutes."]}}